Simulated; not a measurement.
{"material": "amorphous Mg₀.₉Hf₀.₁O₀.₆₇N₀.₂₉ on GaN", "family": "amorphous insulators on GaN and silicon carbide", "design": {"channel": "GaN", "host": "Mg", "guest": "Hf", "share": 0.1, "nitrogen": 0.3}, "what": "band alignment of amorphous Mg₀.₉Hf₀.₁O₀.₆₇N₀.₂₉ on GaN(0001)", "method": "The line-up is the mean of 10 stacks in r²SCAN, and the insulator's edges are the median of 6 vibrating cells in dielectric-dependent PBE0. All were quenched with the learned potential PET-MAD. The channel's edges are HSE06's, with spin–orbit coupling. The code is our DFT code, but for the channel's lattice and spin–orbit shift and the permittivity, which are VASP's. The interfaces are abrupt, with no interlayer. A stack has a gap if r²SCAN gives it over 0.3 eV at its one k-point. The others are averaged in, and the barriers are unsound if they are the majority. The optical permittivity is from r²SCAN in VASP.", "check_against_measurements": {"summary": "Barriers for holes were compared with 18 photoemission values from three groups, mostly of simple oxides on GaN. A change of insulator within one group's values was 0.63 eV off, against 1.03 eV for predicting no change, but among the metal oxides alone it was hardly better than predicting no change. Barriers for electrons failed the same check (1.6 eV off, no better than no change), and oxynitrides, the interface's own dipole and the other properties are unchecked.", "properties": {"barrier for holes": {"bar": "missed, with an error in a change of 0.63 eV, where 0.5 was allowed and predicting no change gives 1.03", "least_change_taken_as_resolved": "0.65 eV"}}, "failed": {"barrier for electrons": "an error in a change of 1.63 eV, against a bar of 0.50 and 1.60 for predicting no change"}}, "known_limit": "Against 12 measured cases on GaN and SiC, ten of this method's conduction edges were within about 0.8 eV, as often high as low. MgO's was about 3 eV too low, and that of an oxide of Al and Ti 1.5 eV too high. So a change in the barrier for electrons between insulators was no better than predicting none.", "caveats": ["By our own rule, a cell is partly crystallised if its cations' strongest Bragg peak is over half a perfect crystal's. Glassy ones have 0.15 to 0.4 of it, and some lie between.", "The hybrid's gaps of these glasses can miss those of real films by about 2 eV either way. Silica's is 9.9 eV against a measured 8.9 (Afanas'ev and Stesmans, 2000), and MgO's barriers on GaN are 2.3 eV for holes and 0.1 for electrons, against a measured 1.2 and 2.8 (Supardan and colleagues, 2019)."], "why_null": "On GaN, this method put the conduction edge about 3 eV too low for MgO, and 1.5 eV too high for an oxide of Al and Ti, so it gives no barrier for electrons for insulators like those.", "against_photoemission": "This very pair wasn't compared. In the check's MgO on GaN, the insulator's conduction edge over the channel's valence edge is 2.91 eV below one group's measured value, and the barrier for holes is 1.12 eV above one group's measured value. Nitrogen moves the valence edge, and this design may miss by another amount.", "percent_of_stacks_with_a_gap": 100.0, "channel_gap_ev": 3.154, "values": {"electron_barrier_ev": null, "hole_barrier_ev": 0.363, "insulator_gap_ev": 3.643, "density_g_cm3": 3.838, "optical_permittivity": 3.735}, "standard_errors_of_sampling": {"electron_barrier_ev": null, "hole_barrier_ev": 0.159, "insulator_gap_ev": 0.081, "density_g_cm3": 0.037, "optical_permittivity": 0.015}, "partly_crystallised_but_counted_with_the_rest": {"stacks": "2 of 10", "cells_of_the_glass": "0 of 6"}, "definitions": "The barrier for holes is the channel's valence edge less the insulator's, and that for electrons is the insulator's conduction edge less the channel's. By our own rule, the glass's valence edge passes over one filled level for every 20 anions, which in oxides usually puts it 0.2 to 0.7 eV under the highest, and with nitrogen can put it further. Its conduction edge passes over up to as many empty levels that are spread over fewer than ten atoms.", "run_times": ["r²SCAN and HSE06 on the channel's crystal in our DFT code (4 atoms): 11 s on 16 vCPUs (Intel Xeon).", "melt, quench and vibrations of the glass with PET-MAD, 6 runs (135 atoms): 2,556 to 2,738 s each on 4 vCPUs (AMD EPYC).", "r²SCAN relaxation of the glass in our DFT code, 6 runs (135 atoms): 140 to 1,741 s each on 16 vCPUs (AMD EPYC, Intel Xeon).", "levels of the glass in our DFT code, once with HSE06 and twice with dielectric-dependent PBE0, 6 runs (135 atoms): 454 to 996 s each on 16 vCPUs (AMD EPYC, Intel Xeon).", "melt and quench of the insulator on the channel with PET-MAD, 10 runs (313 atoms): 1,336 to 3,132 s each on 16 vCPUs (AMD EPYC).", "r²SCAN relaxation of the stack in our DFT code, 10 runs (403 atoms): 524 to 1,206 s each on 16 vCPUs (AMD EPYC, Intel Xeon)."]}